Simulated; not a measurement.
{"formula": "Hf2Te", "space_group": "C2/m", "property": "lattice thermal conductivity", "of": {"temperature_K": 600}, "method": {"name": "the phonons' Boltzmann equation with three-phonon, four-phonon and isotope scattering but none by electrons, and wave-like tunnelling between branches, on forces from r²SCAN", "program": "The DFT code, phono3py 4.13 and FourPhonon 1.3, with our own scripts for the force constants", "known_error": "In our test on six metals, against the lattice's part in published calculations that have the electrons' scattering, three came within 15% and three were about 2 to 4 times too high, and four carbides and nitrides that we checked for their high values were 4 to 9 times too high."}, "notes": ["The conductivity is a mean over directions, for the perfect lattice as it is at 0 K, whether or not that survives to this temperature.", "The force constants were fitted to the forces in 118 randomly displaced supercells, without the long-range forces of Born charges, which need a gap.", "In r²SCAN the crystal has no gap, or one of under 0.1 eV. Heat that electrons carry, which is most of a good metal's, is left out, and so is their scattering of phonons. In our test, InAs, InSb and black phosphorus, whose calculated gaps are under 0.1 eV, came within 13% of their measured conductivities. Cu, TiC and θ-TaN came within 15% of the lattice's part in published calculations that have that scattering, but W was 4 times as high. Al was about 2 to 3.5 times as high as published even without it. TiN, HfN, TaC and NbC, which were checked for their high values, were 4 to 9 times as high as published lattice parts.", "The strongest bonds set the cubic forces' share, which says little of a loosely held atom.", "The carriers' medians are weighted by the heat that each mode carries, and that of the free path needn't be the product of the other two. These medians follow whichever modes still carry the heat, so more scattering can raise them.", "Branches are counted from the lowest at each wavevector.", "The phonons' mesh has 450 wavevectors, and a listed mode's share of the heat is that of all its equivalent wavevectors together. The modes nearest Γ also stand for the longer waves that the mesh misses, so their shares, and those of the lowest frequencies, depend on the mesh.", "Tunnelling between branches is in the conductivity, and is left out of the shares of the heat and of the medians.", "The grains' walls are taken to scatter every phonon. The values by axis within one grain have the bulk crystal's tunnelling.", "An element's sites are numbered in the order in which the structure lists them.", "The heat capacity and the diffusivity too are the vibrations' alone.", "The supercells' electrons are smeared by 0.2 eV, which weakens any anomaly that comes from the Fermi surface.", "Wavevectors q are in the reciprocal axes of the conventional cell.", "The values leave out spin–orbit coupling."], "caution": "Some of these results are doubtful; see the notes after them.", "structure": {"cell": {"a": 15.245, "b": 3.751, "c": 10.094, "beta": 90.5}, "sites": [["Hf", "4i", 0.0882, 0, 0.4239], ["Hf", "4i", 0.2209, 0, 0.1267], ["Hf", "4i", 0.2502, 0, 0.6164], ["Hf", "4i", 0.4106, 0, 0.3425], ["Te", "4i", 0.1339, 0, 0.8699], ["Te", "4i", 0.4169, 0, 0.8007]], "relaxed_in": "r²SCAN", "starting_structure": "a calculated one from the Materials Project"}, "values": {"conductivity_W_per_m_K": 1.7, "conductivity_by_axis_W_per_m_K": {"a": 1.4, "b": 2.1, "c": 1.6}, "isotopically_pure_conductivity_W_per_m_K": 1.7, "conductivity_in_100_nm_grains_W_per_m_K": 1.3, "conductivity_by_axis_within_one_100_nm_grain_W_per_m_K": {"a": 1.1, "b": 1.7, "c": 1.2}, "frequency_below_which_heat_is_carried_in_100_nm_grains_cm-1": {"50%": 44, "90%": 109}, "percent_of_heat_by_the_lowest_three_branches_in_100_nm_grains": 61, "lattice_thermal_diffusivity_mm2_per_s": 0.97, "isochoric_heat_capacity_MJ_per_m3_K": 1.71, "heat_carriers": {"median_free_path_nm": 18, "median_speed_km_per_s": 1.7, "median_lifetime_ps": 9.4, "percent_of_heat_capacity_that_carries_half_the_heat": 1.2}, "frequency_below_which_heat_is_carried_cm-1": {"50%": 36, "90%": 100}, "percent_of_heat_by_frequency_cm-1": {"0 to 20": 19, "20 to 40": 37, "40 to 60": 16, "60 to 80": 10, "80 to 100": 8, "100 to 120": 5, "120 to 140": 3, "over 140": 2}, "percent_of_heat_by_branch": {"1": 24, "2": 21, "3": 24, "4": 4, "5": 3, "6": 3, "7 to 36": 20}, "modes_that_carry_the_most_heat": [{"branch": 3, "at": "q = (0, 1/15, 0)", "equivalent_wavevectors": 2, "frequency_cm-1": 20, "speed_km_per_s": 3.2, "lifetime_ps": 46, "percent_of_heat": 3.1}, {"branch": 3, "at": "q = (0, 0, 1/5)", "equivalent_wavevectors": 2, "frequency_cm-1": 23, "speed_km_per_s": 3.4, "lifetime_ps": 28, "percent_of_heat": 2.5}, {"branch": 3, "at": "q = (1/3, 0, 0)", "equivalent_wavevectors": 2, "frequency_cm-1": 27, "speed_km_per_s": 3.5, "lifetime_ps": 23, "percent_of_heat": 2.5}, {"branch": 3, "at": "q = (1/3, 1/15, 0)", "equivalent_wavevectors": 4, "frequency_cm-1": 34, "speed_km_per_s": 3.2, "lifetime_ps": 15, "percent_of_heat": 2.2}, {"branch": 3, "at": "q = (0, 1/15, 1/5)", "equivalent_wavevectors": 4, "frequency_cm-1": 33, "speed_km_per_s": 3.2, "lifetime_ps": 15, "percent_of_heat": 2.1}, {"branch": 1, "at": "q = (0, 1/15, 1/5)", "equivalent_wavevectors": 4, "frequency_cm-1": 15, "speed_km_per_s": 1.7, "lifetime_ps": 49, "percent_of_heat": 1.9}, {"branch": 3, "at": "q = (1/3, 0, 1/5)", "equivalent_wavevectors": 2, "frequency_cm-1": 31, "speed_km_per_s": 2.9, "lifetime_ps": 25, "percent_of_heat": 1.5}, {"branch": 1, "at": "q = (1/3, 1/15, 0)", "equivalent_wavevectors": 4, "frequency_cm-1": 16, "speed_km_per_s": 1.8, "lifetime_ps": 34, "percent_of_heat": 1.4}], "heat_capacity_weighted_anharmonic_linewidth_percent_of_frequency": 1.6, "cubic_forces_at_classical_thermal_displacements_percent_of_harmonic": 22, "four_phonon_percent_of_heat_carrying_phonons_scattering": 5, "tunnelling_percent_of_conductivity": 9}, "ground_state": {"method": "r²SCAN", "program": "dft", "energy_above_hull_meV_per_atom": 18, "magnetic_order": "none"}, "notes_on_the_results": {"notes": ["Its phonons live so long that scattering by electrons, which is left out, may well dominate. So the conductivity may be several times too high, and fall too fast with temperature.", "The conductivity would be 5% higher without four-phonon scattering, and 1% lower in the relaxation-time approximation.", "Our own correction for the longest sound waves, which phono3py's mesh samples poorly, gives 12% of the conductivity.", "Tunnelling isn't calculated again for the mean values without four-phonon scattering, with one isotope of each element and in grains, but is held at 0.15 W/(m K).", "By the fitted force constants, the lowest optical mode at Γ is 44 cm⁻¹, with 58% of its kinetic energy on Hf (19% on Hf4 and 16% on Hf2) and 42% on Te (22% on Te1 and 20% on Te2); and the lowest mode of the waves that double the cell, at q = (0, 0, 1/2), is 27 cm⁻¹, moving the atoms mostly along a, with 80% of its kinetic energy on Hf (25% on Hf3 and 24% on Hf1) and 20% on Te (11% on Te2). Under 40 cm⁻¹ the fit can be off by tens of cm⁻¹, and can hide a weak instability.", "A separate calculation of its harmonic spectrum, by frozen waves, found no imaginary mode at its own wavevectors.", "The remaining notes are on the crystal's structure and ground state.", "Learned potentials relaxed some other structures of this formula and put them higher, and DFT didn't calculate them, so one may still be lower."]}, "run_times": {"this_property": ["Drawing of randomly displaced supercells: 1 s on 4 vCPUs (AMD EPYC).", "r²SCAN single point, 122 runs: from 37 s (36 atoms, 3×3×3 k-mesh) to 4.8 min (60 atoms, 40 k-points) on 16 vCPUs (AMD EPYC), summing to 2.9 h.", "phono3py and FourPhonon, phonon Boltzmann transport with three-phonon scattering and randomly sampled four-phonon processes, after a fit of force constants to given forces (12 atoms, 450 three-phonon q-points): 3.5 min on 16 vCPUs (Intel Xeon).", "Together these used 47 vCPU-hours."]}}